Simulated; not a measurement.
{"formula": "MnICl", "space_group": "P2_1/c", "property": "effective masses", "method": {"name": "r²SCAN+U+rVV10 without spin–orbit coupling or phonons, as the bare bands' conductivity masses, averaged over each edge's carriers at 300 K", "program": "The DFT code and BoltzTraP2 26.3.1", "known_error": "We have no test on magnets, whose masses depend strongly on the functional and the U."}, "notes": ["The layers lie in the bc plane.", "A carrier's mass is the harmonic mean over directions.", "The distance to the next band is the least at one k-point, among the states within 0.1 eV of the edge.", "Spin–orbit coupling on its heavy atoms can change the masses markedly.", "The moments are held in their order, which a real crystal may have lost at 300 K. Another order, even of nearly the same energy, can halve or double a heavy mass.", "Values are capped at 50 mₑ. A heavier mass is only rough, and the interpolation's noise can make it far too light.", "These masses can depend strongly on the U, and with the same U two codes differed by a quarter in one of our tests. Real carriers in such a crystal may hop as small polarons, which are left out.", "The remaining notes are on the crystal's structure and ground state.", "In our tests on five chlorides and bromides, the gap in r²SCAN with a U was up to 1.5 eV too narrow.", "r²SCAN+U+rVV10 can choose the wrong magnetic order, or give one to a crystal that really has none."], "structure": {"cell": {"a": 6.739, "b": 7.774, "c": 6.783, "beta": 96.7}, "sites": [["Mn", "4e", 0.0067, 0.1255, 0.2403], ["I", "4e", 0.2687, 0.1141, 0.6127], ["Cl", "4e", 0.1886, 0.6325, 0.6064]], "relaxed_in": "r²SCAN+U+rVV10 (U = 1.7 eV on Mn)", "starting_structure": "a calculated one from the Alexandria database"}, "values": {"electron_mass_mₑ": 1.7, "electron_masses_by_direction_mₑ": {"along c": 1.0, "along b": 1.3, "normal to the bc plane": "over 50"}, "electron_mass_within_layers_mₑ": 1.1, "electron_density_of_states_mass_mₑ": 4.8, "effective_density_of_conduction_states_at_300_K_per_cm3": 2.6e+20, "distance_to_the_next_conduction_band_of_its_spin_eV": 0.0, "hole_mass_mₑ": 2.7, "hole_masses_by_direction_mₑ": {"along c": 1.4, "along b": 2.6, "normal to the bc plane": "over 50"}, "hole_mass_within_layers_mₑ": 1.8, "hole_density_of_states_mass_mₑ": 4.9, "effective_density_of_valence_states_at_300_K_per_cm3": 2.7e+20, "distance_to_the_next_valence_band_of_its_spin_eV": 0.0}, "ground_state": {"method": "r²SCAN+U+rVV10", "program": "dft", "energy_above_hull_meV_per_atom": 19, "magnetic_order": "antiferromagnetic"}, "notes_on_the_results": {"notes": ["Electrons: 1.01 mₑ along c, 1.29 along b and over 150 normal to the bc plane, with a harmonic mean of 1.69. Within the layers the mass runs from 1.01 mₑ along c to 1.29 along b, with a harmonic mean of 1.13. Their density-of-states mass, with all bands and valleys, is 4.79 mₑ. Two bands of one spin meet at the edge, to within 5 meV.", "Holes: 1.36 mₑ along c, 2.60 along b and 210 normal to the bc plane, with a harmonic mean of 2.67. Within the layers the mass runs from 1.36 mₑ along c to 2.60 along b, with a harmonic mean of 1.78. Their density-of-states mass, with all bands and valleys, is 4.92 mₑ. At the edge's own wavevector, the next band of its spin lies 0.15 eV lower. Among the states within 0.1 eV of the edge, that vertical distance falls to zero.", "The magnetic cell is twice as large as the crystal's primitive cell. That folds the bands, so the next band can be the same one, brought from another wavevector."]}, "run_times": {"this_property": ["r²SCAN+U+rVV10 single point with band energies, 7 runs (24 atoms, 64 k-points, spin-polarised): from 17 s (bands at 1 k-point) to 3.8 min (bands at 320 k-points) on 16 vCPUs, summing to 15 min.", "BoltzTraP2, band interpolation and Boltzmann transport (24 atoms, 16 bands, 605 irreducible k-points): 14 s on 4 vCPUs (AMD EPYC).", "Together these used 4.0 vCPU-hours."]}}